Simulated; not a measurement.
{"formula": "Cs2Cd3ScF12", "space_group": "R-3m", "property": "band gap", "method": {"name": "HSE06, without phonons or spin–orbit coupling", "program": "dft", "known_error": "In our tests HSE06 and r²SCAN disagreed on which magnets are half-metals, as on Co₂MnSi and Co₂FeSi, and we have no test of one spin's gap against measurement."}, "notes": ["HSE06 exaggerates a metal's splitting of the spins, and can make a half-metal of one that really has no such gap, or no moments.", "The calculation keeps the crystal's symmetry, so it could miss a gap that needs orbitals or charges to order, or atoms to pair.", "The remaining notes are on the crystal's structure and ground state.", "r²SCAN can give a metal moments that are too large, or that the real one lacks, and can choose the wrong order."], "caution": "The crystal's structure or ground state is in some doubt; see the notes after the results.", "values": {"band_gap_eV": 0.0, "gap_of_one_spin_eV": 6.67, "sizes_of_the_largest_moments_within_atomic_spheres_μB": {"F": 0.13}}, "structure": {"cell": {"a": 7.815, "c": 19.488}, "sites": [["Cs", "6c", 0, 0, 0.3557], ["Cd", "9d", 0.5, 0, 0.5], ["Sc", "3a", 0, 0, 0], ["F", "18h", 0.1238, 0.8762, 0.9431], ["F", "18h", 0.1306, 0.8694, 0.1997]], "relaxed_in": "r²SCAN", "starting_structure": "a calculated one from the Alexandria database"}, "ground_state": {"method": "r²SCAN", "program": "dft", "energy_above_hull_meV_per_atom": 41, "band_gap_eV": 0.0, "magnetic_order": "ferromagnetic", "kind_of_order_is_decided_in_this_method": false}, "notes_on_the_results": {"notes": ["The bands touch, cross or nearly do, so any gap is under 0.05 eV.", "The band edges aren't followed once the gap has closed, so how far the bands overlap or have crossed is unknown.", "It is a half-metal in HSE06: the majority spin has a gap of 6.67 eV, with the Fermi level about 0.5 eV above the gap's lower edge.", "In r²SCAN it isn't a half-metal.", "The remaining notes are on the crystal's structure and ground state.", "The magnetic order is undecided, since a rougher run with opposed spins, which are slight within the atomic spheres, ended near or below parallel spins and wasn't followed up.", "The crystal's carriers and moments are those of holes in its anions' p bands. A functional without exact exchange spreads such holes too far, and so can a hybrid on the same symmetric structure. A real crystal would probably trap them, on single anions or in bonds between two, and not be a magnetic metal."]}, "run_times": {"this_property": ["HSE06 single point with band energies, 3 runs (18 atoms, 50 k-points, spin-polarised): from 70 s (bands at 19 k-points) to 2.2 min (bands at 5 k-points) on 16 vCPUs, summing to 4.7 min."]}}